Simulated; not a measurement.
{"formula": "CaPdF6", "space_group": "R-3m", "property": "relaxed structure and formation energy", "method": {"name": "r²SCAN", "program": "dft", "known_error": "On oxides and halides in our tests, it missed measured formation enthalpies by 0.07 eV per atom and volumes by 1% on average. Its competing phases and elements may have used any of our builds. Put on one zero, their energies agreed within 0.13 meV per atom in nine of ten, but about one magnetic run in fifty ended in another state."}, "notes": ["A learned potential took the relaxation's first steps, and DFT finished it. No distortion of lower symmetry was looked for, except any that an order of spins or orbitals brings, so the crystal may be unstable against one.", "The hull is built from a list of measured and predicted phases of these elements, in the same method. Most of those were relaxed by a learned potential and then loosely by DFT, which in a few left the potential's cell as it was.", "In our tests the cohesive energies of 22 transition metals missed by 0.4 eV per atom on average, and a compound carries its elements' errors in proportion.", "The formation energy is relative to fcc Ca, fcc Pd (ferromagnetic in r²SCAN, unlike the real metal; the moments lower that metal by about 10 meV per Pd atom) and F₂ molecules.", "In our tests on compounds of Rh, Ir, Pd, Pt or Au with oxygen or a halogen, the gap in r²SCAN was typically 30 to 50% narrower than HSE06's, which may itself be too wide."], "caution": "Some of these results are doubtful; see the notes after them.", "values": {"formation_energy_eV_per_atom": -2.48, "energy_above_hull_meV_per_atom": 48, "cohesive_energy_eV_per_atom": 3.91, "band_gap_eV": 2.38, "gap_is_direct": false, "least_direct_gap_eV": 2.51, "density_g_per_cm3": 4.43, "volume_Å3_per_atom": 12.19, "magnetic_order": "none", "dimensions_of_bonding": 3, "is_polar": false, "nearest_neighbours_Å": {"Pd–F": 1.91, "Ca–F": 2.61}, "neighbours": {"Ca": "12 F (6 at 2.61 and 6 at 2.62 Å)", "Pd": "6 F at 1.91 Å [PdF₆ octahedron, angles 84 to 96°]", "F": "1 Pd at 1.91 Å and 2 Ca at 2.61 and 2.62 Å"}, "shortest_distances_of_other_pairs_Å": {"Ca–Pd": 3.39}, "lowest_mixture_of_other_formulas": [{"formula": "PdF4", "space_group": "I4_1md", "share_of_atoms": 0.625, "formation_energy_eV_per_atom": -1.362, "structure_is_from": "the Materials Project"}, {"formula": "CaF2", "space_group": "Fm-3m", "share_of_atoms": 0.375, "formation_energy_eV_per_atom": -4.245, "structure_is_from": "the Materials Project"}], "energy_above_that_mixture_meV_per_atom": -36}, "measured": ["Measured on CaPdF6 (LiSbF6 type, R-3): density 3.81 g/cm³ (X-ray).", "Measured on CaPdF6 (LiSbF6 type, R-3): density 3.8 g/cm³ (direct density measurement).", "Measured on CaPdF6 (R-3): volume 14.18 Å³/atom (diffraction)."], "structure": {"cell": {"a": 7.059, "c": 6.781}, "sites": [["Ca", "3a", 0, 0, 0], ["Pd", "3b", 0, 0, 0.5], ["F", "18h", 0.1202, 0.8798, 0.6795]], "relaxed_in": "r²SCAN", "before_relaxation": {"source": "a calculated one from the Alexandria database", "space_group": "R-3m", "cell": {"a": 7.224, "c": 6.86}, "sites": [["Ca", "3a", 0, 0, 0], ["Pd", "3b", 0, 0, 0.5], ["F", "18h", 0.1194, 0.8806, 0.6816]]}}, "notes_on_the_results": {"notes": ["In a separate calculation of its elastic constants at 0 K, a strain lowered the structure's energy, so it came out mechanically unstable. These values are for it undistorted.", "Through its 12 F, Ca shares faces with 2 Pd, edges with 6 Ca, and corners with 6 Pd. Through its 6 F, Pd shares faces with 2 Ca, and corners with 6 Ca.", "The crystal lies 48 meV per atom above another structure of this formula, a measured one (COD 1537399) in space group R-3. That structure has a formation energy of −2.527 eV per atom and 14.2 Å³ per atom, and is listed with 8 atoms in its primitive cell. On its own mesh of k-points, that structure's gap is 2.7 eV in r²SCAN.", "No moments survive from a start with parallel spins.", "The band gap is indirect, from the zone-boundary point k = (0.5, 0.5, 0) to the zone-boundary point k = (0, 1, 0.5). The least direct gap lies at a point near k = (0.11, 0.79, 0.39). Here k is in the reciprocal axes of the conventional cell."]}, "run_times": {"relaxation_and_ground_state": ["The learned potential PET-MAD, first guess at the structure, which DFT may not use (8 atoms): 13 s on 4 vCPUs (AMD EPYC).", "r²SCAN single point, 2 runs (8 atoms): 6 s (100 k-points, spin-polarised) and 8 s (432 k-points) on 4 vCPUs (AMD EPYC).", "r²SCAN relaxation (8 atoms, 100 k-points, 6 steps): 7 s on 4 vCPUs (AMD EPYC).", "r²SCAN single point with band energies, 4 runs (8 atoms, 100 k-points): from 4 s (bands at 19 k-points) to 7 s (bands at 34 k-points) on 4 vCPUs (AMD EPYC), summing to 24 s.", "Together these used 3.9 vCPU-minutes."]}}